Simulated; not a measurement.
{"formula": "Mg2Ir5ZnB2", "space_group": "P4/mbm", "property": "orbital make-up of the electronic states", "method": {"name": "r²SCAN, with Löwdin's projections of the states", "program": "our DFT code", "known_error": "In our tests on 61 crystals, our DFT code and VASP agreed within 0.05 eV on a centre and 1 point on a share nine times in ten, but another choice of orbitals often changes a share by 10 to 60% of itself, and typically moves a centre by 0.1 eV, or by 0.3 for an early metal's d and 0.7 for a metal's p."}, "notes": ["Our DFT code projects the states on free atoms' orbitals, made orthogonal by Löwdin's method, and our own script averages over energy, so counts and shares are approximate.", "A shell's centre is the mean energy of the middle 80% of its filled states, over all its element's atoms, and its marks are the means around their 10% and 90% points. Its count includes its share of the bonds, so a formally empty shell has one too.", "In our tests against measurement (in arXiv:1505.05245 and arXiv:2007.11150), r²SCAN put the d states of Zn and Cd 1.6 to 3.2 eV too high.", "Energies are from the Fermi level, and states are counted down to −12 eV, or −17 for Zn 3d and B 2p. A shell may have gaps between its marks, so its centre is a mean and needn't be a level. Weight in a distant band can pull a mark far out, and the centre too.", "Densities of states are of both spins, and are converged to about 5%, except beside narrow peaks and in dips. Those at the Fermi level are averaged over about 0.1 eV, so beside a steep edge they take in its tail.", "The rest of the states lies in shells that aren't named, such as most elements' outer s, or in no orbital, as between the atoms. Most metals' empty p shells aren't projected on, so their neighbours' counts and shares take in part of that weight.", "These states are calculated without spin–orbit coupling, which would split Ir 5d."], "values": {"filled_shells": {"Ir 5d": {"electrons_per_atom": 8.2, "centre_eV": -2.98, "lower_mark_eV": -6.2, "upper_mark_eV": -0.8}, "Zn 3d": {"electrons_per_atom": 9.9, "centre_eV": -7.14, "lower_mark_eV": -7.5, "upper_mark_eV": -5.9}, "B 2p": {"electrons_per_atom": 2.6, "centre_eV": -5.19, "lower_mark_eV": -7.8, "upper_mark_eV": -1.7}}, "states_at_the_fermi_level_per_eV_per_atom": 0.3, "mean_states_per_eV_per_atom_in_ranges_from_the_fermi_level": {"−1.5 to 0 eV": 0.8, "−0.3 to 0 eV": 0.39, "0 to 0.3 eV": 0.27, "0 to 1.5 eV": 0.21}, "shares_at_the_fermi_level_percent": {"Ir 5d": 62, "B 2p": 13, "Zn 3d": 1, "the rest": 24}, "states_at_the_fermi_level_per_eV_per_atom_of_its_element": {"Ir 5d": 0.37, "Zn 3d": 0.028, "B 2p": 0.19}}, "structure": {"cell": {"a": 9.39, "c": 2.919}, "sites": [["Mg", "4g", 0.1767, 0.6767, 0], ["Ir", "2c", 0, 0.5, 0.5], ["Ir", "8j", 0.0707, 0.2152, 0.5], ["Zn", "2a", 0, 0, 0], ["B", "4g", 0.373, 0.873, 0]], "relaxed_in": "r²SCAN", "starting_structure": "a calculated one from the Materials Project"}, "ground_state": {"method": "r²SCAN", "program": "our DFT code", "energy_above_hull_meV_per_atom": 0, "magnetic_order": "none"}, "notes_on_the_results": {"notes": ["Within 1.5 eV of the Fermi level the density of states, per eV and atom and averaged over about 0.1 eV, is highest (1.17) at the lower end of that range. Within 1.5 eV of the Fermi level it is lowest (0.12) at +0.85 eV."]}, "run_times": {"this_property": ["Our DFT code, r²SCAN single point with density of states (20 atoms, 192 k-points, 1,078-point k-mesh for the density of states): 38 s on 16 vCPUs (AMD EPYC)."]}}